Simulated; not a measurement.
{"formula": "OsB2", "space_group": "Pmmn", "property": "relaxed structure and ground state", "method": {"name": "optB88-vdW", "program": "VASP 6.6.1", "in_general": "The crystal is relaxed with density functional theory in VASP, a plane-wave PAW code, using optB88-vdW, a nonlocal van der Waals functional, with spin. DFT starts from a learned potential's guess (PET-MAD or PET-OMat) where that lies near the starting structure, and from the starting structure too where the guess goes far. A few collinear magnetic orders are tried wherever a moment survives, and the relaxation keeps the starting symmetry unless such an order lowers it. All this is at 0 K, for perfectly ordered crystals, without zero-point energy, spin–orbit coupling or a Hubbard U. VASP gives the energies, forces and stresses, and our own optimiser moves the atoms and the cell, with the stress corrected for the finite cutoff."}, "structure": {"origin_choice": 2, "cell": {"a": 2.894, "b": 4.708, "c": 4.102}, "sites": [["Os", "2a", 0.25, 0.25, 0.1557], ["B", "4e", 0.25, 0.0568, 0.6388]], "relaxed_in": "optB88-vdW", "starting_structure": "a measured one from the Crystallography Open Database", "before_relaxation": {"space_group": "Pmmn", "origin_choice": 2, "cell": {"a": 2.872, "b": 4.684, "c": 4.076}, "sites": [["Os", "2a", 0.25, 0.25, 0.1535], ["B", "4e", 0.25, 0.058, 0.632]]}}, "values": {"volume_Å3_per_atom": 9.32, "density_g_per_cm3": 12.59, "formation_energy_eV_per_atom": -0.171, "band_gap_eV": 0.0, "magnetic_order": "none"}, "measured": ["Measured at an unlisted temperature: a = 2.872 Å, b = 4.684 Å and c = 4.076 Å (Acta Chemica Scandinavica, 1963; COD 1510804). The relaxed volume is 1.9% larger. In the measured cell, the relaxed fractional coordinates put every atom within 0.03 Å of its measured place."], "notes_on_the_results": {"notes": ["Relaxed OsB₂: space group Pmmn, 6 atoms in the primitive cell, 9.32 Å³ per atom, 12.59 g/cm³", "Neighbours: Os has 8 B (2 at 2.18, 4 at 2.21 and 2 at 2.31 Å) and 6 Os (2 at 2.89 and 4 at 3.04 Å). B has 3 B (1 at 1.82 and 2 at 1.92 Å) and 4 Os (1 at 2.18, 2 at 2.21 and 1 at 2.31 Å).", "Formation energy: −0.171 eV per atom, from hcp Os (space group P6_3/mmc) and α-rhombohedral B (space group R-3m).", "Magnetism: no moments. No lower state came from starting with parallel spins.", "Band gap (optB88-vdW): none, so it is a metal. The density of states at the Fermi level, averaged over about 0.1 eV, is 0.21 per eV per atom."]}, "run_times": {"this_calculation": ["VASP, optB88-vdW single point, 4 runs (6 atoms): from 20 s (90 k-points, spin-polarised, light settings) to 40 s (756 k-points) on 16 vCPUs, summing to 1.8 min.", "The learned potential PET-OMat, finite-difference Hessian to precondition DFT's relaxation, 2 runs (6 atoms): 10 to 11 s each on 4 vCPUs (AMD EPYC).", "VASP, optB88-vdW relaxation, 2 runs (6 atoms): 1.7 min (756 k-points, 3 steps) and 1.9 min (350 k-points, 4 steps) on 16 vCPUs (AMD EPYC).", "VASP, optB88-vdW single point with band energies (6 atoms, 756 k-points, bands at 345 k-points): 59 s on 16 vCPUs (AMD EPYC).", "Together these used 1.7 vCPU-hours."]}}